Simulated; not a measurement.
{"material": "amorphous Al₅₃B₂₉Si₁₈ oxide", "family": "silicate glasses and oxynitrides", "design": {"base": "Al", "second": "Si", "second_percent": 18, "third": "B", "third_percent": 29, "fourth": null, "fourth_percent": 0, "nitrogen": 0}, "nominal_atomic_percent": {"Al": 20.46, "B": 11.2, "O": 61.39, "Si": 6.95}, "method": "One cell of this glass, which learned potentials quenched from the melt and DFT then relaxed. One cell's values scatter about the glass's. Springs kept the hot anions from pairing. So fast a quench leaves more disorder than a real glass has, and the composition may really crystallise or unmix. VASP then calculated the cells in r²SCAN+rVV10 at one k-point, without spin. A cell counts as relaxed if no force is over 0.15 eV/Å. A learned potential proposes how the ions follow a strain or a field, and directions in which it slides are pinned. That can leave one cell's modulus a fifth too high. The moduli are Voigt's averages, an upper bound. Neighbours are counted within 1.32 times the cation's usual distance to its three nearest anions, and their means are over the cations. The mean bond length averages each kind of bond's median. The formation energy is from the elements' crystals and molecules, whose runs had their own cutoff and k-meshes, with no correction. The electrons' responses are plain r²SCAN's. The spectrum is of independent electrons on a finer mesh, with the empty bands raised by HSE06's shift. Tauc's line is fitted where α is 30,000 to 200,000 per cm, and no gap is given where it ends well below the cells' lowest transitions. The index is at 633 nm, from ε∞ in a finite field, with that spectrum's dispersion.", "check_against_measurements": {"summary": "Against measurements on dense films and bulk glasses of oxides and oxynitrides, this method's mean error, and its root-mean-square error in a change, were: density 1% low and 5% (45 cases); Young's modulus 18% low and 21% (29 cases); index 1% high and 3% (34 cases); dielectric constant κ 3% low and 37% (76 cases); Tauc gap 13% low and 23% (31 cases, and 1 with no value). Over amorphous materials of all sorts, they were 1% high and 2% for 50 bond lengths, and 1% high and 13% for 53 coordination numbers. No formation energy or thermal conductivity was compared.", "properties": {"density": {"bar": "met", "least_change_taken_as_resolved": "12%"}, "Young's modulus": {"bar": "missed, with an error in a change of 21% (23% among films), against a bar of 11% and 64% for predicting no change", "least_change_taken_as_resolved": "26%"}, "refractive index": {"bar": "missed, with an error in a change of 4.1% among films, against a bar of 3.5% and 19% for predicting no change", "least_change_taken_as_resolved": "7%"}, "dielectric constant κ": {"bar": "missed, with an error in a change of 37% (45% among films), against a bar of 15% and 90% for predicting no change", "least_change_taken_as_resolved": "45%"}, "Tauc gap": {"bar": "missed, with an error in a change of 23%, against a bar of 9% and 39% for predicting no change", "least_change_taken_as_resolved": "26%"}, "mean bond length": {"bar": "missed, with an error in a change of 2.7% among films, against a bar of 2% and 22% for predicting no change", "least_change_taken_as_resolved": "4%"}, "mean coordination number": {"bar": "missed, with an error in a change of 13% (15% among films), against a bar of 10% and 69% for predicting no change", "least_change_taken_as_resolved": "17%"}}}, "atoms_in_the_cell": {"Al": 21, "B": 11, "O": 62, "Si": 7}, "density_g_per_cm3": 2.646, "youngs_modulus_gpa": 85.724, "mean_coordination": 4.051, "mean_bond_length_angstrom": 1.681, "formation_energy_ev_per_atom": -2.946, "static_dielectric_constant": 5.73, "refractive_index": 1.582, "tauc_gap_ev": 6.399, "bulk_modulus_gpa": 59.213, "shear_modulus_gpa": 34.052, "electronic_dielectric_constant": 2.472, "hse06_gap_between_levels_at_gamma_ev": 6.157, "failures": [], "structure_from_the_learned_potential": {"cubic_cell_side_angstrom": 10.571, "positions_angstrom": {"Al": [[4.556, 3.737, 1.421], [5.857, 1.741, 8.408], [3.504, 7.031, 2.104], [8.049, 9.454, 3.96], [3.328, 1.214, 3.003], [8.792, 6.541, 0.475], [9.465, 10.44, 6.203], [6.871, 6.868, 5.381], [6.868, 4.138, 10.33], [5.249, 8.931, 7.165], [0.44, 7.558, 2.248], [7.385, 9.627, 0.68], [2.281, 4.694, 2.68], [4.029, 2.083, 6.299], [0.914, 10.117, 4.222], [0.905, 10.555, 1.296], [5.497, 8.703, 3.09], [9.41, 5.048, 8.74], [3.213, 7.905, 8.676], [3.291, 8.093, 5.22], [7.134, 4.696, 2.814]], "B": [[5.255, 4.798, 4.97], [1.748, 0.459, 6.92], [1.324, 10.222, 9.083], [3.675, 10.465, 5.296], [2.976, 3.829, 5.375], [3.651, 3.087, 9.228], [8.666, 2.843, 3.838], [3.411, 9.747, 1.628], [9.63, 0.541, 9.893], [5.445, 9.746, 9.437], [9.133, 2.318, 8.014]], "O": [[2.383, 2.817, 5.957], [0.437, 5.264, 9.251], [2.623, 9.68, 4.651], [8.574, 3.685, 2.828], [3.108, 0.391, 6.632], [4.313, 3.047, 10.387], [7.613, 0.042, 5.302], [4.841, 8.57, 9.067], [1.852, 5.391, 7.049], [10.518, 1.395, 1.579], [2.023, 9.115, 9.023], [7.852, 5.63, 4.368], [4.065, 1.13, 4.665], [2.843, 6.37, 9.286], [4.133, 7.606, 3.737], [7.464, 7.883, 0.093], [6.788, 8.198, 4.246], [5.302, 7.57, 1.621], [3.03, 8.539, 1.224], [9.134, 9.28, 7.472], [1.523, 1.166, 3.543], [8.722, 7.276, 5.82], [7.229, 9.689, 2.418], [5.985, 1.83, 6.586], [8.612, 10.547, 10.498], [9.795, 2.1, 4.061], [9.632, 1.616, 9.07], [3.514, 2.888, 2.555], [10.457, 5.37, 5.237], [9.721, 9.741, 4.549], [3.711, 5.268, 1.74], [0.366, 10.432, 10.125], [4.782, 9.573, 5.538], [5.57, 5.81, 5.791], [8.819, 6.676, 8.317], [0.747, 9.317, 2.546], [6.774, 7.974, 7.013], [4.205, 2.347, 8.156], [5.891, 5.684, 10.216], [4.361, 3.816, 5.545], [6.322, 3.762, 1.417], [1.4, 0.696, 8.215], [7.584, 2.672, 4.706], [8.673, 1.455, 6.911], [8.487, 4.957, 10.243], [7.482, 6.13, 1.735], [0.722, 0.181, 6.052], [0.896, 3.688, 2.606], [6.889, 2.788, 9.233], [4.395, 10.106, 2.556], [2.413, 4.858, 4.599], [2.515, 3.757, 8.988], [1.792, 6.466, 2.522], [1.689, 7.335, 5.248], [9.168, 3.616, 7.778], [10.215, 7.368, 0.749], [3.729, 7.927, 6.968], [2.665, 0.332, 1.343], [5.726, 10.491, 8.277], [5.61, 4.612, 3.706], [5.83, 10.141, 0.063], [9.742, 7.229, 3.413]], "Si": [[1.403, 5.821, 5.588], [0.381, 2.22, 2.888], [8.418, 7.858, 7.347], [6.343, 6.791, 0.693], [9.306, 6.3, 4.599], [7.367, 1.55, 5.813], [1.907, 5.219, 8.694]]}}, "structure_relaxed_by_dft": {"cubic_cell_side_angstrom": 10.555, "positions_angstrom": {"Al": [[4.552, 3.721, 1.423], [5.858, 1.733, 8.4], [3.501, 7.011, 2.095], [8.034, 9.443, 3.954], [3.327, 1.204, 2.997], [8.78, 6.555, 0.479], [9.458, 10.439, 6.182], [6.863, 6.863, 5.38], [6.866, 4.147, 10.306], [5.236, 8.912, 7.161], [0.455, 7.537, 2.239], [7.365, 9.634, 0.678], [2.294, 4.667, 2.679], [4.037, 2.071, 6.296], [0.917, 10.09, 4.219], [0.896, 10.524, 1.29], [5.487, 8.692, 3.091], [9.398, 5.052, 8.732], [3.193, 7.881, 8.657], [3.278, 8.065, 5.21], [7.12, 4.703, 2.807]], "B": [[5.242, 4.792, 4.967], [1.752, 0.469, 6.911], [1.311, 10.202, 9.064], [3.678, 10.442, 5.292], [2.964, 3.805, 5.375], [3.633, 3.055, 9.22], [8.656, 2.861, 3.841], [3.405, 9.727, 1.608], [9.609, 0.553, 9.873], [5.424, 9.737, 9.433], [9.127, 2.332, 7.998]], "O": [[2.375, 2.795, 5.964], [0.442, 5.255, 9.235], [2.617, 9.655, 4.655], [8.563, 3.697, 2.822], [3.114, 0.386, 6.629], [4.278, 3.013, 10.392], [7.616, 0.06, 5.28], [4.806, 8.571, 9.053], [1.86, 5.371, 7.034], [10.475, 1.366, 1.595], [1.995, 9.083, 8.991], [7.828, 5.625, 4.361], [4.066, 1.128, 4.657], [2.869, 6.334, 9.269], [4.123, 7.587, 3.729], [7.45, 7.892, 0.084], [6.776, 8.19, 4.244], [5.291, 7.571, 1.618], [3.023, 8.513, 1.207], [9.128, 9.284, 7.457], [1.527, 1.156, 3.536], [8.715, 7.269, 5.81], [7.217, 9.68, 2.414], [5.973, 1.824, 6.582], [8.578, 10.549, 10.464], [9.787, 2.113, 4.075], [9.62, 1.637, 9.061], [3.504, 2.889, 2.565], [10.432, 5.337, 5.238], [9.712, 9.713, 4.537], [3.716, 5.256, 1.724], [0.354, 10.416, 10.109], [4.789, 9.556, 5.533], [5.558, 5.808, 5.791], [8.813, 6.674, 8.31], [0.76, 9.292, 2.547], [6.768, 7.965, 7.008], [4.2, 2.319, 8.151], [5.89, 5.687, 10.182], [4.355, 3.801, 5.548], [6.315, 3.769, 1.406], [1.403, 0.704, 8.209], [7.573, 2.695, 4.713], [8.663, 1.464, 6.902], [8.484, 4.964, 10.238], [7.467, 6.141, 1.731], [0.724, 0.188, 6.041], [0.895, 3.677, 2.588], [6.883, 2.801, 9.209], [4.381, 10.088, 2.552], [2.409, 4.834, 4.59], [2.5, 3.725, 8.96], [1.797, 6.442, 2.523], [1.671, 7.316, 5.241], [9.155, 3.632, 7.758], [10.21, 7.38, 0.738], [3.717, 7.903, 6.951], [2.654, 0.328, 1.322], [5.743, 10.47, 8.269], [5.588, 4.618, 3.693], [5.796, 10.136, 0.08], [9.742, 7.191, 3.397]], "Si": [[1.396, 5.795, 5.576], [0.379, 2.211, 2.887], [8.414, 7.857, 7.34], [6.327, 6.796, 0.68], [9.292, 6.279, 4.592], [7.358, 1.56, 5.808], [1.914, 5.197, 8.678]]}}, "run_times": ["melt and quench on the learned potential PET-MAD-S 1.6 (with VASP's single points, to correct its pressure), 6 runs (101 atoms): 5,137 to 7,074 s each on 4 vCPUs (AMD EPYC).", "r²SCAN+rVV10 relaxation in VASP, 6 runs (101 atoms): 211 to 580 s each on 16 vCPUs (AMD EPYC, Intel Xeon).", "r²SCAN response to a field in VASP, 4 runs (101 atoms): 493 to 1,556 s each on 16 vCPUs (AMD EPYC, Intel Xeon).", "r²SCAN+rVV10 force constants in VASP, 4 runs (101 atoms): 540 to 935 s each on 16 vCPUs (AMD EPYC, Intel Xeon).", "r²SCAN+rVV10 elastic constants in VASP, 6 runs (101 atoms): 547 to 1,377 s each on 16 vCPUs (AMD EPYC, Intel Xeon).", "HSE06 levels in VASP, 4 runs (101 atoms): 93 to 163 s each on 16 vCPUs (AMD EPYC, Intel Xeon).", "r²SCAN optical spectrum in VASP, 4 runs (101 atoms): 299 to 719 s each on 16 vCPUs (AMD EPYC)."]}